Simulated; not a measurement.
{"formula": "Li4RhPdTl2", "space_group": "P-4m2", "property": "optical response and colour of a metal", "method": {"name": "r²SCAN", "program": "dft", "known_error": "In our tests on 21 metals, its reflectance near 633 nm missed the measured one by 4 percentage points in the median, but by 19 to 28 in copper, TiN and AuAl₂, and in an earlier test by 38 in VN."}, "notes": ["The spectrum is that of independent particles, without local fields or spin–orbit coupling. The free electrons' damping isn't calculated, but taken as 0.1 eV. The transitions between bands are smeared by 0.1 eV, and their lifetimes, which would smooth peaks and dips, are left out.", "A reflectance is a flat surface's at normal incidence, and the colour is that of its mirror reflection in daylight. They and ε are means over polarisations. The film is free-standing and has that mean ε, and the sunlight is AM1.5G. The sphere is far smaller than the wavelength, and a value for a range is a mean over photon energy.", "The lowest plasmon is taken as the first energy at which ε₁ rises through zero with an ε₂ under 2, or under 5 if that zero is sharp. The strongest peak of energy loss can lie far higher. Over 8 eV ε₁ often grazes zero, so the plasmon can be many eV wide, and another zero could have counted. Its energy hasn't been tested against measurement."], "values": {"unscreened_plasma_energy_of_free_electrons_eV": 5.62, "least_unscreened_plasma_energy_over_polarisations_eV": 5.27, "polarisation_of_plasmon_and_onset": "none, as they are those of the mean ε", "lowest_plasmon_eV": 11.36, "interband_onset_eV": null, "reflectance_percent": {"450 nm": 54, "550 nm": 62, "633 nm": 67, "650 nm": 69}, "permittivity_at_633_nm": {"ε1": -9.2, "ε2": 9.3}, "interband_ε2": {"0.5 eV": 69, "0.75 eV": 51, "1 eV": 36, "1.25 eV": 14, "1.5 eV": 11, "2 eV": 8.8, "3 eV": 6.0, "5 eV": 3.7}, "plasmonic_quality_−ε1/ε2_at_633_nm": 1.0, "colour_CIELAB": {"L*": 83, "a*": 1, "b*": 8, "C*": 8}, "sunlight_absorbed_by_an_opaque_piece_percent": 28, "daylight_through_a_10_nm_film_percent": 41, "width_of_hyperbolic_range_eV": 0.0, "absorption_of_a_small_sphere_in_water_um2_per_um3": {"400 to 700 nm": 32, "700 to 1350 nm": 3.9}, "mean_interband_ε2_from_800_to_2500_nm": 33}, "structure": {"cell": {"a": 4.513, "c": 6.384}, "sites": [["Li", "1a", 0, 0, 0], ["Li", "1c", 0.5, 0.5, 0.5], ["Li", "2g", 0, 0.5, 0.2506], ["Rh", "1b", 0.5, 0.5, 0], ["Pd", "1d", 0, 0, 0.5], ["Tl", "2g", 0, 0.5, 0.7589]], "relaxed_in": "r²SCAN", "starting_structure": "a calculated one from the Open Quantum Materials Database"}, "ground_state": {"method": "r²SCAN", "program": "dft", "energy_above_hull_meV_per_atom": 0, "magnetic_order": "none"}, "notes_on_the_results": {"notes": ["The free electrons' plasma energy is 5.62 eV (5.8 across c and 5.3 along c). The mean ε₁ first rises through zero at 4.35 eV, but with an ε₂ of 3.8 that is too damped to count as a plasmon. With such a loss a zero counts only if its width is under a fifth of its energy, and this one's width is 1.26 eV. The lowest zero that is sharp, or has little loss, is the plasmon at 11.36 eV.", "Up to 8 eV, the mean ε₂ of the transitions between bands has local peaks of 5.4 at 4.7 eV and 4.8 at 7.6 eV. It is already over 1 at 0.3 eV, the lowest energy that is looked at, so no onset is given. A clear window, in which it stays under 1 just above the plasmon, is looked for only where the plasmon lies under 5 eV.", "At 633 nm, depending on the polarisation, it reflects 69% across c and 65% along c, a contrast of 4 points.", "Between 0.5 and 5 eV, a small sphere of it in water absorbs with its most prominent peak at 4.08 eV, where its cross-section for each volume is 87 μm² per μm³ and ε is −1.5 + 4.0i. By 5 eV that cross-section has risen further, to 111. The sphere's plasmon needs ε₁ near −3.5 and a small ε₂.", "From 5.57 eV to 6.06 eV, ε₁ is negative for one polarisation and positive for another, and that is the widest of several such stretches. But to count as hyperbolic it has to be larger in size than ε₂ in both, and no such range is 0.05 eV wide. Within that stretch it comes nearest at 5.69 eV, where ε is 0.29 + 3.0i across c and −0.32 + 3.1i along c."]}, "run_times": {"this_property": ["r²SCAN single point with independent-particle optics (8 atoms, 490 k-points, 245-point k-mesh for the optics, 90 bands, k·p interpolation between the k-points): 74 s on 4 vCPUs (Intel Xeon)."]}}